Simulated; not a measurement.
{"formula": "Ba2CoO4", "space_group": "Pnma", "property": "dielectric response", "method": {"name": "r²SCAN+U (U = 2.3 eV on Co) finite displacements for the vibrations and the Born charges, by forces and Berry phases, and PBEsol+U (U = 3.32 eV on Co) perturbation theory for the electronic permittivity, at 0 K, in its magnetic order and averaged over that order's domains", "program": "dft", "known_error": "In our tests on magnetic insulators, nearly all with a U, PBEsol's electronic permittivity on its own structures was typically 17% above the measured one (17 crystals, whose mean errors ran from 5 to 40%), and in CrN, where it stood in as it does here, both permittivities were about 35% above those of one measured film."}, "notes": ["The indices and the reflectance, at normal incidence, hold well below the gap and above the vibrations, and the polarisability is by Clausius and Mossotti's relation. A single permittivity is a mean over directions, and the single index and the reflectance follow from the mean electronic permittivity. The principal indices are listed lowest first, and the birefringence is their spread.", "Tensors have x along a and y in the plane of a and b, and a Born tensor is that of the atom at its site's listed position, with a row for each direction of the field. An element's sites are numbered in the structure's order.", "The listed frequencies are harmonic, at Γ and transverse, with each degenerate set given once. Stability away from Γ wasn't calculated.", "The remaining notes are on the crystal's structure and ground state.", "In our tests on oxides, the gap in r²SCAN with a U missed measured ones by 0.5 eV on average, and was about as often too wide as too narrow.", "r²SCAN+U can choose the wrong magnetic order, or give one to a crystal that really has none."], "caution": "Some of these results are doubtful; see the notes after them.", "structure": {"cell": {"a": 7.633, "b": 5.878, "c": 10.494}, "sites": [["Ba", "4c", 0.0111, 0.25, 0.1905], ["Ba", "4c", 0.3514, 0.25, 0.9223], ["Co", "4c", 0.2761, 0.25, 0.5775], ["O", "4c", 0.0089, 0.25, 0.9162], ["O", "4c", 0.1912, 0.25, 0.4166], ["O", "8d", 0.1838, 0.0015, 0.6483]], "relaxed_in": "r²SCAN+U (U = 2.3 eV on Co)", "starting_structure": "a calculated one from the Materials Project"}, "values": {"static_permittivity": 19.3, "electronic_permittivity": 5.15, "ionic_permittivity": 14.2, "refractive_index": 2.27, "principal_refractive_indices": [2.184, 2.287, 2.337], "birefringence": 0.153, "reflectance_below_the_gap": 0.151, "electronic_polarisability_Å3_per_formula_unit": 16.3, "static_permittivity_tensor": [[15.6, 0, 0], [0, 25.2, 0], [0, 0, 17.2]], "electronic_permittivity_tensor": [[5.23, 0, 0], [0, 5.46, 0], [0, 0, 4.77]], "born_charges_e": [{"site": "Ba1", "mean": 2.95, "tensor": [[2.73, 0, 0.01], [0, 2.85, 0], [-0.05, 0, 3.27]]}, {"site": "Ba2", "mean": 2.81, "tensor": [[3.5, 0, -0.09], [0, 2.68, 0], [-0.01, 0, 2.24]]}, {"site": "Co", "mean": 2.2, "tensor": [[2.38, 0, -0.04], [0, 2.35, 0], [0.09, 0, 1.88]]}, {"site": "O1", "mean": -1.93, "tensor": [[-3.3, 0, -0.1], [0, -1.16, 0], [0.05, 0, -1.32]]}, {"site": "O2", "mean": -2.0, "tensor": [[-1.78, 0, -0.44], [0, -1.55, 0], [-0.27, 0, -2.67]]}, {"site": "O3", "mean": -2.02, "tensor": [[-1.76, -0.3, 0.34], [-0.47, -2.59, 0.53], [0.13, 0.55, -1.7]]}], "infrared_active_frequencies_cm-1": [50, 61, 70, 89, 92, 108, 110, 111, 139, 147, 148, 151, 157, 172, 188, 190, 254, 291, 292, 296, 304, 316, 334, 340, 622, 649, 659, 679, 682, 717, 719], "permittivity_that_each_adds": [0.59, 0.33, 0.27, 4.4, 1.05, 0.21, 0.73, 0.02, 0.83, 1.01, 0.0, 0.76, 1.77, 0.35, 0.22, 0.26, 0.01, 0.22, 0.0, 0.14, 0.06, 0.02, 0.2, 0.01, 0.2, 0.27, 0.14, 0.13, 0.01, 0.01, 0.0], "other_optical_frequencies_cm-1": [30, 45, 53, 58, 60, 63, 65, 74, 85, 87, 88, 91, 98, 101, 117, 119, 128, 130, 131, 135, 136, 154, 155, 156, 162, 163, 172, 184, 201, 250, 261, 271, 278, 279, 289, 306, 309, 313, 318, 357, 365, 605, 618, 647, 650, 652, 671, 681, 718, 723], "highest_polar_longitudinal_frequency_cm-1": 726}, "ground_state": {"method": "r²SCAN+U", "program": "dft", "energy_above_hull_meV_per_atom": 0, "magnetic_order": "antiferromagnetic"}, "notes_on_the_results": {"notes": ["Perturbation theory here doesn't take r²SCAN with spin, so the electronic permittivity is PBEsol+U's, on the same structure. HSE06 gave no electronic permittivity. One of its runs stopped before its end. So PBEsol stood in for HSE06, with a U of 3.32 eV on Co. In our tests PBEsol+U's value was 8 to 34% above HSE06's in seven magnets, and 81% in one with a narrow gap, so it doesn't compare well with another crystal's in HSE06.", "Of the 14.2 that the ions add to the mean permittivity, 4.40 comes from the vibration at 89 cm⁻¹ (kinetic energy 47% Ba, 40% O and 13% Co) and 1.77 from that at 157 cm⁻¹ (62% O, 21% Ba and 17% Co). The lowest vibration that adds 0.1 or more is at 50 cm⁻¹ (72% Ba, 15% O and 13% Co), and adds 0.59. The polar vibrations' mean frequency, weighted by what each adds and taken over inverse squares, is 102 cm⁻¹.", "The lowest optical vibration's kinetic energy is 61% Ba and 31% O, and the highest one's 96% O.", "The structure's symmetry forbids piezoelectricity.", "For comparison, the crystal was relaxed again and calculated wholly in PBEsol, with a U of 3.32 eV on Co. Its volume there is 3.1% smaller. That gives a mean electronic permittivity of 5.35 and a static one of 19.7, with the lowest vibration at 29 cm⁻¹. That relaxation, and any run in PBEsol with phonons or Berry phases, count in this record's times, but not in its values."]}, "run_times": {"this_property": ["r²SCAN+U finite-difference Γ-point phonons with their ground state (56 atoms, 24 k-points, spin-polarised): 5.9 h on 16 vCPUs (AMD EPYC).", "r²SCAN+U single point with Berry-phase polarisation, 43 runs (56 atoms, 36 k-points, spin-polarised): 6.2 to 31 min each on 16 vCPUs (AMD EPYC), summing to 11 h.", "HSE06 single point (56 atoms, 8 k-points, spin-polarised): 1.8 min on 16 vCPUs (AMD EPYC).", "HSE06 DFPT permittivity and Born charges with their ground state, unfinished (56 atoms, 8 k-points, spin-polarised): 10 h on 32 vCPUs (AMD EPYC).", "PBEsol+U single point, 3 runs (56 atoms, spin-polarised): from 12 s (12 k-points) to 53 s (54 k-points) on 16 vCPUs (AMD EPYC), summing to 1.8 min.", "PBEsol+U single point with band energies, 6 runs (56 atoms, 54 k-points, spin-polarised): from 44 s (bands at 13 k-points) to 2.2 min (bands at 61 k-points) on 16 vCPUs (AMD EPYC), summing to 9.2 min.", "PBEsol+U DFPT permittivity and Born charges with their ground state (56 atoms, 24 k-points, 96-point k-mesh for the field's response in a reduced basis, spin-polarised): 26 min on 32 vCPUs (AMD EPYC).", "PBEsol+U relaxation (56 atoms, 12 k-points, spin-polarised, 6 steps): 24 s on 16 vCPUs (AMD EPYC).", "PBEsol+U DFPT Γ-point phonons, permittivity and Born charges with their ground state (56 atoms, 24 k-points, 96-point k-mesh for the field's response in a reduced basis, spin-polarised): 6.1 h on 32 vCPUs (AMD EPYC).", "Together these used 806 vCPU-hours."]}}